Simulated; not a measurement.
{"conductor": "Al3Sc (L12)", "boundary": "Σ5 (310)[001] symmetric tilt boundary", "disorientation_deg": 36.9, "guest": "W in place of Sc", "series": ["The resistance that guests add to the Σ5 (310)[001] symmetric tilt boundary of Al3Sc (L12)", "The resistance that W adds to conductors' grain boundaries"], "method": "Landauer transmission at zero bias between two semi-infinite perfect crystals, from plane-wave PAW DFT in our DFT code, in r²SCAN, PBEsol and LAK (the meta-GGA of Lebeda, Aschebrock and Kümmel), all on one structure. The junction's potential comes from a slab of 156 atoms, with about 15 Å or more of each crystal, k-points that span 38 Å or more, a Gaussian smearing of 0.1 eV and no search for lower electronic states. Each crystal's potential comes from a bulk run of its own. The plane waves fade out smoothly around 330 eV in r²SCAN, 330 eV in PBEsol and 570 eV in LAK. The conductance per area, G, is averaged over the electrons' energies at 300 K, with the atoms at rest, and is summed over 601 inequivalent k-points in r²SCAN, which the program refined. With G₁ and G₂ the perfect crystals' ballistic conductances, the specific resistance is 1/G − (1/G₁ + 1/G₂)/2, a formula that takes the arriving electrons' directions to be randomised. 1 fΩ m² is 10⁻¹⁵ Ω m². Those sizes and methods are of the cell with 1.89 guests per nm². The clean boundary has the same cutoffs, in its own repeat.", "structure_found_by": "The clean boundary is flat, ordered and at 0 K. 14,203 trials on interatomic potentials, ranked by the learned potential PET-MAD, proposed its forms, at the crystal's own composition. r²SCAN relaxed the best in a periodic bicrystal, whose boundaries are about 15 Å apart, and this is the lowest that ended soundly, or the simplest that ties with it. It was then set between two perfect crystals at r²SCAN's lattice, which were held at the offset of that bicrystal's grains, and r²SCAN relaxed the 21 Å between them again, in a slab with about 7 Å or more of each. At 0.95 guests per nm², a learned potential proposed the guest's sites, r²SCAN relaxed 6 of them, and the lowest sound one was taken. Each denser cell starts from that site in a smaller repeat, with no new search, so it needn't be the lowest form at its coverage, and whether it would form wasn't calculated. Every cell was relaxed as a bicrystal with guests at one of its two boundaries, whose grains could part and slide, and then between perfect crystals as the clean one was. The guests are an ordered array, and not a random one. The dilute guest had no moment over 0.1 μB, so no cell has spin.", "tests": "On 15 ordered grain boundaries in 11 conductors, 25 Å of each crystal in the slab changed the resistance by at most 0.5%. Relaxing a region about 10 Å thicker around each of those boundaries changed its resistance by at most 2%. As a second code, SIESTA with TBtrans repeated 200 of our smaller ordered boundaries in PBEsol, on the same structures and by the same formula. Of those, 95 had a guest, and 183 were drawn at random. It gave no result on 2 more. Our DFT code's whole resistance differed from SIESTA's by a median 1.3%, and by at most 20%. In seven null tests, in which the guest was the host's own atom in a shaken supercell, the resistance came within 1.5% of the clean boundary's, and our margin for a real change is twice that. Without the refined run, what the guests add in the main method moved by a median 0.2% of the clean boundary's resistance, and by at most 3%, in 51 cells of 19 cases. A null test at copper's coherent twin was then 3.6% off, so without that run the margin is 7% at a boundary that reflects under a tenth.", "lab_check": "We found no usable measurement of what a known amount of an impurity adds to a boundary's resistance. On elemental metals' clean boundaries this method missed its lab check, as in earlier studies, since real polycrystals resisted up to several times as much.", "the_dilute_site": {"about": "In r²SCAN, PBEsol and RPBE, on r²SCAN's structures, scaled to each method's lattice, at a fixed length and at 0 K. A negative energy favours the boundary over the guest's lowest such site in the bulk. In 20 tests, twice the area moved such an energy by about 0.04 eV on average (3 to 6% of the mean size), and by 0.2 eV at most. The lab check above isn't of these energies.", "sort": "in place of Sc", "distance_from_the_boundary's_plane_A": 3.75, "segregation_energy_eV": {"r²SCAN": -0.78, "PBEsol": -0.74, "RPBE": -0.71}}, "by_coverage": [{"guests_per_nm2": 0.95, "guests'_spacing_along_their_rows_and_between_those_A": [8.2, 12.9], "doubts": ["Some of these results are doubtful; see the notes after them."], "results": {"r²SCAN": {"specific_resistance_fOhm_m2": 1.88, "conductance_per_fOhm_m2": 0.2771, "perfect_crystal's_ballistic_conductance_per_fOhm_m2": 0.579, "percent_of_channels_reflected": 52.1, "program's_estimate_of_the_k_sum's_error_in_the_conductance_percent": 0.7}, "PBEsol": {"specific_resistance_fOhm_m2": 1.84, "conductance_per_fOhm_m2": 0.2812, "perfect_crystal's_ballistic_conductance_per_fOhm_m2": 0.582, "percent_of_channels_reflected": 51.6, "program's_estimate_of_the_k_sum's_error_in_the_conductance_percent": 0.7}, "LAK": {"specific_resistance_fOhm_m2": 1.91, "conductance_per_fOhm_m2": 0.275, "perfect_crystal's_ballistic_conductance_per_fOhm_m2": 0.578, "percent_of_channels_reflected": 52.4, "program's_estimate_of_the_k_sum's_error_in_the_conductance_percent": 0.7}}, "clean_boundary's_specific_resistance_fOhm_m2": {"r²SCAN": 1.79, "PBEsol": 1.76, "LAK": 1.81}, "added_resistance_fOhm_m2": {"r²SCAN": 0.09, "PBEsol": 0.08, "LAK": 0.1}, "added_as_percent_of_the_clean": {"r²SCAN": 5, "PBEsol": 4, "LAK": 5}, "agreement": "All 3 methods with a value have it raise the resistance, by 4% to 5%.", "in_r²SCAN": {"guest's_neighbours_within_1.25_times_its_shortest_bonds_A": {"Al": [2.72, 2.76, 2.76, 2.79, 2.79, 2.79, 2.81, 2.81, 2.81, 2.89, 2.89]}, "widening_over_the_clean_boundary_A": -0.04, "grains'_slide_from_the_start_A": 0.03, "largest_change_in_a_distance_under_3.5_A_from_the_start_A": 0.02, "guest's_Bader_charge_e": "left out, as the program doubted its basins"}, "notes_on_the_results": {"doubts": ["In r²SCAN and PBEsol and LAK this cell or the clean one lacks the second, refined self-consistent run, so their difference is less sure."]}}, {"guests_per_nm2": 1.89, "guests'_spacing_along_their_rows_and_between_those_A": [4.1, 12.9], "doubts": ["Some of these results are doubtful; see the notes after them."], "results": {"r²SCAN": {"specific_resistance_fOhm_m2": 2.01, "conductance_per_fOhm_m2": 0.2674, "perfect_crystal's_ballistic_conductance_per_fOhm_m2": 0.578, "percent_of_channels_reflected": 53.8, "program's_estimate_of_the_k_sum's_error_in_the_conductance_percent": 0.6}, "PBEsol": {"specific_resistance_fOhm_m2": 1.94, "conductance_per_fOhm_m2": 0.2732, "perfect_crystal's_ballistic_conductance_per_fOhm_m2": 0.581, "percent_of_channels_reflected": 53.0, "program's_estimate_of_the_k_sum's_error_in_the_conductance_percent": 0.7}, "LAK": {"specific_resistance_fOhm_m2": 2.06, "conductance_per_fOhm_m2": 0.2637, "perfect_crystal's_ballistic_conductance_per_fOhm_m2": 0.577, "percent_of_channels_reflected": 54.3, "program's_estimate_of_the_k_sum's_error_in_the_conductance_percent": 0.6}}, "clean_boundary's_specific_resistance_fOhm_m2": {"r²SCAN": 1.79, "PBEsol": 1.76, "LAK": 1.81}, "added_resistance_fOhm_m2": {"r²SCAN": 0.22, "PBEsol": 0.18, "LAK": 0.25}, "added_as_percent_of_the_clean": {"r²SCAN": 12, "PBEsol": 10, "LAK": 14}, "agreement": "All 3 methods with a value have it raise the resistance, by 10% to 14%.", "in_r²SCAN": {"guest's_neighbours_within_1.25_times_its_shortest_bonds_A": {"Al": [2.71, 2.74, 2.74, 2.77, 2.78, 2.78, 2.78, 2.79, 2.79, 2.9, 2.9], "Sc": [3.37]}, "widening_over_the_clean_boundary_A": -0.12, "grains'_slide_from_the_start_A": 0.06, "largest_change_in_a_distance_under_3.5_A_from_the_start_A": 0.16, "guest's_Bader_charge_e": "left out, as the program doubted its basins"}, "notes_on_the_results": {"doubts": ["In r²SCAN and PBEsol and LAK this cell or the clean one lacks the second, refined self-consistent run, so their difference is less sure."]}}], "the_boundary": {"about": "In r²SCAN, for the clean boundary in the periodic bicrystal. A bond joins unlike atoms within 3.61 Å. An atom is disturbed if its neighbours lie, as a root mean square, over a tenth of the shortest bond from their places in either grain.", "lattice_constants_A": [4.087, 4.087, 4.087], "energy_J_m2": 0.948, "excess_volume_A3_per_A2": 0.36, "repeat's_area_A2": 52.8, "the_boundary's_plane_is": "no mirror or glide plane", "disturbed_atoms_per_nm2": 36.0, "net_bonds_missing_per_nm2": 7.6, "shortest_distances_A": {"bicrystal": {"Al–Al": 2.54, "Al–Sc": 2.85, "Sc–Sc": 3.39}, "bulk": {"Al–Al": 2.89, "Al–Sc": 2.89, "Sc–Sc": 4.09}}}, "structure_at_1.89_guests_per_nm2": {"guest's_place_among_the_atoms_between_counted_from_0": 20, "repeat_in_the_plane_A": [[4.0866, 0.0, 0.0], [0.0, 12.923, 0.0]], "lower_crystal": {"fills_the_heights_below_A": 4.206, "vectors_A": [[4.0866, 0.0, 0.0], [0.0, 12.923, 0.0], [0.0, -3.8769, 1.2923]], "atoms_A": [["Sc", 3.065, 8.68, 7.114], ["Al", 5.108, 6.741, 7.76], ["Al", 5.108, 9.326, 9.052], ["Al", 3.065, 7.387, 9.698]]}, "atoms_between_A": [["Al", 3.065, 9.965, 4.535], ["Sc", 3.065, 3.521, 4.537], ["Al", 1.021, 8.04, 5.184], ["Al", 1.021, 1.576, 5.176], ["Al", 3.065, 6.114, 5.833], ["Sc", 3.065, 12.555, 5.828], ["Al", 1.021, 4.177, 6.479], ["Al", 1.021, 10.613, 6.476], ["Al", 3.065, 2.233, 7.11], ["Sc", 3.065, 8.684, 7.143], ["Al", 1.021, 0.273, 7.734], ["Al", 1.021, 6.776, 7.786], ["Al", 3.065, 11.244, 8.387], ["Sc", 3.065, 4.85, 8.429], ["Al", 1.021, 2.867, 9.043], ["Al", 1.021, 9.341, 9.13], ["Sc", 3.065, 0.883, 9.637], ["Al", 3.065, 7.456, 9.785], ["Al", 1.021, 11.837, 10.277], ["Al", 1.022, 5.523, 10.346], ["W", 3.065, 10.033, 10.813], ["Al", 3.065, 3.433, 10.957], ["Al", 1.021, 1.484, 11.583], ["Al", 1.021, 8.173, 11.689], ["Al", 3.065, 12.421, 12.223], ["Sc", 3.065, 5.985, 12.323], ["Al", 1.022, 4.01, 12.611], ["Al", 1.021, 10.599, 12.624], ["Sc", 3.065, 2.176, 13.698], ["Al", 1.021, 0.113, 13.907], ["Sc", 3.065, 8.936, 13.997], ["Al", 1.021, 6.811, 14.083], ["Al", 1.021, 4.229, 15.128], ["Al", 1.021, 10.687, 15.314], ["Al", 3.065, 6.216, 15.66], ["Al", 3.065, 12.586, 15.696], ["Al", 1.021, 8.174, 16.331], ["Sc", 1.021, 1.612, 16.397], ["Al", 3.065, 3.57, 16.899], ["Al", 3.065, 9.965, 16.962], ["Sc", 1.021, 5.524, 17.681], ["Al", 1.021, 11.959, 17.712], ["Al", 3.065, 0.97, 18.309], ["Al", 3.065, 7.451, 18.309], ["Al", 1.021, 2.923, 18.944], ["Sc", 1.021, 9.365, 18.996], ["Al", 3.065, 4.857, 19.597], ["Al", 3.065, 11.321, 19.612], ["Sc", 1.022, 0.334, 20.253], ["Al", 1.021, 6.793, 20.265], ["Al", 3.065, 2.272, 20.897], ["Al", 3.065, 8.729, 20.922], ["Sc", 1.022, 4.206, 21.541], ["Al", 1.022, 10.678, 21.571], ["Al", 3.065, 12.61, 22.209], ["Al", 3.065, 6.143, 22.194], ["Al", 1.022, 1.626, 22.85], ["Sc", 1.022, 8.088, 22.857], ["Al", 3.065, 3.56, 23.493], ["Al", 3.065, 10.025, 23.505], ["Al", 1.022, 5.492, 24.14], ["Sc", 1.022, 11.963, 24.154], ["Al", 3.065, 7.429, 24.792], ["Al", 3.065, 0.977, 24.789]], "upper_crystal": {"fills_the_heights_above_A": 25.122, "vectors_A": [[-4.0866, 0.0, 0.0], [0.0, -12.923, 0.0], [0.0, 3.8769, 1.2923]], "atoms_A": [["Sc", 1.022, 9.371, 18.984], ["Al", -1.022, 11.31, 19.63], ["Al", -1.022, 8.725, 20.922], ["Al", 1.022, 10.663, 21.569]]}}, "run_times": ["r²SCAN relaxation between two leads, in our DFT code (108 atoms): 12 s on one H200.", "r²SCAN relaxation of a bicrystal and its third vector, in our DFT code, 4 runs (88 to 176 atoms): 22 to 820 s each on 32 vCPUs (AMD EPYC, Intel Xeon).", "r²SCAN relaxation between two leads, in our DFT code, 2 runs (108 to 216 atoms): 82 to 865 s each on 32 vCPUs (AMD EPYC, Intel Xeon).", "r²SCAN transmission in our DFT code (312 atoms): 238 s on one H100.", "PBEsol transmission in our DFT code, 2 runs (156 to 312 atoms): 63 to 240 s each on one H100.", "LAK transmission in our DFT code, 2 runs (156 to 312 atoms): 126 to 470 s each on one H100.", "r²SCAN transmission in our DFT code, 2 runs (156 atoms): 822 to 1,113 s each on 32 vCPUs (AMD EPYC, AMD EPYC 9755).", "PBEsol transmission in our DFT code (156 atoms): 769 s on 32 vCPUs (AMD EPYC).", "LAK transmission in our DFT code (156 atoms): 2,058 s on 32 vCPUs (AMD EPYC)."]}